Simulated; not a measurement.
{"formula": "Fe3Sn2", "space_group": "R-3m", "property": "the elastic constants, and the bulk, shear and Young's moduli, in HSE06+D3", "method": {"name": "small strains in HSE06, starting from the crystal as relaxed in HSE06+D3", "program": "dft", "run_in": "HSE06+D3", "as_run": ["There are no reliable elastic constants in HSE06+D3. The different strains' stresses disagree too much to give reliable elastic constants."], "in_general": "The crystal is relaxed in HSE06, with D3 dispersion if its ground state is in HSE06+D3 or has layers, chains or molecules, and strained slightly along each independent direction, in its magnetic order. Each cell's atoms are relaxed on a coarse k-mesh, and r²SCAN's change of stress on a fine one corrects for that, except in magnetic, correlated or nearly gapless insulators. The moduli are Hill's means at 0 K. The DFT code relaxes the crystal and each strained cell's atoms, and gives the stresses. Our own scripts combine them and fit the constants.", "caveats": ["Those differ slightly, which adds to the error of any difference between the runs, and can by itself fail a check."]}, "caution": "Some of these results are doubtful; see the notes after them.", "structure": {"cell": {"a": 5.307, "c": 20.109}, "sites": [["Fe", "18h", 0.1621, 0.8379, 0.4456], ["Sn", "6c", 0, 0, 0.0997], ["Sn", "6c", 0, 0, 0.3309]], "relaxed_in": "HSE06+D3", "starting_structure": "a calculated one from the Materials Project"}, "values": {"bulk_modulus_in_HSE06+D3_in_GPa": null, "shear_modulus_in_HSE06+D3_in_GPa": null, "Young's_modulus_in_HSE06+D3_in_GPa": null}, "notes_on_the_results": {"notes": ["There are no reliable elastic constants in HSE06+D3. The different strains' stresses disagree too much to give reliable elastic constants.", "A linear fit to the stresses all the same gives, in GPa, C₁₁ = 177, C₁₂ = 98.4, C₁₃ = 31.8, C₃₃ = 176, C₄₄ = −20.2, C₁₄ = −51.7 (atoms relaxed under strains of about 2%, x along a and y in the plane of a and b). By those the crystal would be mechanically unstable. These numbers may be far off, and don't count as results."]}, "run_times": {"this_calculation": ["r²SCAN+rVV10 relaxation in a fixed cell for the elastic constants, 5 runs (10 atoms, 11×11×11 k-mesh, spin-polarised): from 5.6 min (7 steps) to 12 min (6 steps) on 16 vCPUs (AMD EPYC), summing to 48 min.", "HSE06+D3 relaxation in a fixed cell for the elastic constants, 5 runs (10 atoms, 36 k-points, spin-polarised): from 4.5 min (5 steps) to 12 min (8 steps) on 16 vCPUs, summing to 45 min.", "r²SCAN+rVV10 single point for the elastic constants, 9 runs (10 atoms, spin-polarised): from 12 s (36 k-points) to 33 s (50 k-points) on 4 vCPUs (Intel Xeon), summing to 3.7 min.", "r²SCAN+rVV10 single point for the elastic constants, 5 runs (10 atoms, 11×11×11 k-mesh, spin-polarised): 46 s to 1.7 min each on 16 vCPUs (AMD EPYC), summing to 6.6 min.", "HSE06+D3 single point for the elastic constants, 4 runs (10 atoms, 50 k-points, spin-polarised): 2.0 to 6.0 min each on 16 vCPUs, summing to 12 min.", "Together these used 30 vCPU-hours."]}}